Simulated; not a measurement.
{"formula": "KNa4CuO2Se", "space_group": "P4/mmm", "property": "relaxed structure and formation energy", "method": {"name": "r²SCAN", "program": "dft", "known_error": "On compounds other than oxides and halides in our tests, it missed measured formation enthalpies by 0.06 eV per atom and volumes by 1.6% on average. Its competing phases and elements may have used any of our builds. Put on one zero, their energies agreed within 0.13 meV per atom in nine of ten, but about one magnetic run in fifty ended in another state."}, "notes": ["A learned potential took the relaxation's first steps, and DFT finished it. No distortion of lower symmetry was looked for, except any that an order of spins or orbitals brings, so the crystal may be unstable against one.", "The hull is built from a list of measured and predicted phases of these elements, in the same method. Most of those were relaxed by a learned potential and then loosely by DFT, which in a few left the potential's cell as it was.", "In our tests the cohesive energies of 22 transition metals missed by 0.4 eV per atom on average, and a compound carries its elements' errors in proportion.", "Our list of phases has no other structure of this formula, so none was compared.", "r²SCAN binds monovalent Cu in oxides too weakly against divalent Cu and the metal, by about 0.1 eV for each Cu atom in our test against measurement. So it makes Cu₂O unstable against CuO and Cu, though the real one is stable.", "r²SCAN puts Cu's and Ag's filled d levels too high, so such a compound's gap is typically 0.6 to 1.1 eV too narrow, and can close."], "structure": {"cell": {"a": 4.623, "c": 8.712}, "sites": [["K", "1a", 0, 0, 0], ["Na", "4i", 0, 0.5, 0.2541], ["Cu", "1b", 0, 0, 0.5], ["O", "2g", 0, 0, 0.2956], ["Se", "1c", 0.5, 0.5, 0]], "relaxed_in": "r²SCAN", "before_relaxation": {"source": "a calculated one from the Open Quantum Materials Database", "space_group": "P4/mmm", "cell": {"a": 4.612, "c": 8.739}, "sites": [["K", "1a", 0, 0, 0], ["Na", "4i", 0, 0.5, 0.254], ["Cu", "1b", 0, 0, 0.5], ["O", "2g", 0, 0, 0.2951], ["Se", "1c", 0.5, 0.5, 0]]}}, "values": {"formation_energy_eV_per_atom": -1.25, "energy_above_hull_meV_per_atom": 20, "cohesive_energy_eV_per_atom": 3.17, "band_gap_eV": 1.9, "gap_is_direct": false, "least_direct_gap_eV": 2.01, "density_g_per_cm3": 2.73, "volume_Å3_per_atom": 20.69, "magnetic_order": "none", "dimensions_of_bonding": 3, "is_polar": false, "nearest_neighbours_Å": {"Cu–O": 1.78, "Na–O": 2.34, "K–O": 2.58, "Na–Se": 3.2}, "neighbours": {"K": "2 O at 2.58 Å (180° apart), 8 Na at 3.20 Å and 4 Se at 3.27 Å [KO₂Se₄ octahedron]", "Na": "2 O at 2.34 Å (162° apart), 2 Cu at 3.15 Å, 2 K at 3.20 Å and 2 Se at 3.20 Å", "Cu": "2 O at 1.78 Å (180° apart)", "O": "1 Cu at 1.78 Å, 4 Na at 2.34 Å and 1 K at 2.58 Å [OCuNa₄K octahedron, angles 81 to 99°]", "Se": "8 Na at 3.20 Å and 4 K at 3.27 Å"}, "shortest_distances_of_other_pairs_Å": {"Na–Na": 3.27}, "lowest_mixture_of_other_formulas": [{"formula": "Na5CuO2Se", "space_group": "P4/mmm", "share_of_atoms": 0.5, "formation_energy_eV_per_atom": -1.274, "structure_is_from": "Alexandria"}, {"formula": "KNa2CuO2", "space_group": "Pnnm", "share_of_atoms": 0.333, "formation_energy_eV_per_atom": -1.241, "structure_is_from": "Alexandria"}, {"formula": "KNaSe", "space_group": "Pnma", "share_of_atoms": 0.167, "formation_energy_eV_per_atom": -1.314, "structure_is_from": "the Materials Project"}], "energy_above_that_mixture_meV_per_atom": 20}, "notes_on_the_results": {"notes": ["Through its 2 O and 2 Se, Na shares edges with 5 Na, and corners with 10 Na (Na–Se/O–Na 92 to 180°). That count leaves out K and Cu.", "The formation energy is relative to bcc K, bcc Na, fcc Cu, O₂ molecules and trigonal Se.", "No moments survive from a start with parallel spins.", "The band gap is indirect, from Z to Γ. The least direct gap lies at Γ."]}, "run_times": {"relaxation_and_ground_state": ["The learned potential PET-MAD, first guess at the structure, which DFT may not use (9 atoms): 13 s on 4 vCPUs (AMD EPYC).", "r²SCAN single point, 2 runs (9 atoms): 9 s (75 k-points, spin-polarised) and 10 s (192 k-points) on 4 vCPUs (Intel Xeon).", "r²SCAN relaxation (9 atoms, 75 k-points, 5 steps): 14 s on 4 vCPUs (Intel Xeon).", "r²SCAN single point with band energies, 3 runs (9 atoms, 75 k-points): from 5 s (bands at 13 k-points) to 15 s (bands at 59 k-points) on 4 vCPUs (Intel Xeon), summing to 28 s.", "Together these used 4.9 vCPU-minutes."]}}